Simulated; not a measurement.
{"series": "Crystals of Y2 with 2 ligands bound by 1 O to 2 metal atoms, 4 ligands bound by 5 C", "what_changes": "the ligands, or the crystal's form", "about": "These values are gathered from the members' own records, and the series may have further members that aren't given here. A pair of members is compared in the methods that have both. The methods disagree on it if two put it in opposite orders, each by more than any stated margin, and it's otherwise too close to tell if one is within that margin. Signs are counted likewise. A percentage is null where the mean size is within the margin. Agreement between methods doesn't show that they're right.", "quantities": [{"quantity": "the static energy of sublimation, in kJ/mol", "methods_and_checks": ["Plane-wave PAW DFT in VASP 6.6.1, at 520 eV, without spin–orbit coupling. rev-vdW-DF2 relaxed the crystal, with its cell and in its starting symmetry unless a mode at Γ proved clearly unstable, and the free molecule. r²SCAN-D4, r²SCAN+rVV10 and, in all but the dearest crystals, PBE0-D4 are single points on those structures. The compound is taken to stay this crystal and to evaporate whole: melting, other crystal forms, the loss of a ligand and decomposition weren't calculated, so a value doesn't show that it can be sublimed. In a check against measurements, rev-vdW-DF2 met our marks for enthalpies and temperatures, but missed our mark for changes between like compounds. They're mostly halides, carbonyls, cyclopentadienyls and β-diketonates, with no amide or alkoxide. Some vibrations, single points and gases' shapes were redone after its first scores. On 69 measured crystals the enthalpy's mean error was 13% in rev-vdW-DF2, 13% in r²SCAN-D4, 19% in r²SCAN+rVV10 and 11% in PBE0-D4, with biases of +8%, +3%, +17% and +3%. Part of that is the measurements', as two of one compound differ by 13% on average, in the 39 that have several. In rev-vdW-DF2 the change between 92 like pairs was off by 14 kJ/mol (81% of its mean size), with the right sign in 40 of the 53 changes of 10 kJ/mol or more. On 29, the kelvins at which a measured pressure is reached were off by 8%, 12%, 8% and 12%, in that order of methods, and the pressures by a mean 1.0, 1.6, 1.0 and 1.7 powers of ten. For the 16 metal-organics, hypothetical packings included, log10 of the calculated pressure over the measured one averaged +1.2, +1.9, +0.1 and +2.4, and 9 M(acac)3's entropies of sublimation were 12 to 20% too high, which r²SCAN+rVV10's high enthalpies offset. Hypothetical packings were off by 24% in 25 enthalpies and 15% in 6 temperatures, in rev-vdW-DF2. The worst temperature, ZrBr4's, was off by -44%."], "members": [{"member": "Y2(OtBu)2(C5H5)4 (OtBu is CC(C)(C)[O-]; C5H5 is c1cc[cH-]c1) in P2_1/c, hypothetical, packed as its analogue in COD 2217836", "note": "Free YC14H19O (the monomer) has 2 modes under 15 cm⁻¹ in size. Unless it's only a group's turning, such a mode swings too far in the harmonic model, and each may overstate the pressure two to four times.", "rev-vdW-DF2": 172.3, "r²SCAN-D4": 148.6, "r²SCAN+rVV10": 177.4, "PBE0-D4": 141.6}, {"member": "Y2(C5H4Me)4(OiPr)2 (C5H4Me is Cc1cc[cH-]c1; OiPr is CC(C)[O-]) in P2_1/c, COD 2011183", "rev-vdW-DF2": 175.9, "r²SCAN-D4": 152.9, "r²SCAN+rVV10": 180.6, "PBE0-D4": 147.9}], "agreement": {"margin": 2.0, "all methods": {"on_each_member's_sign": {"agree": 2, "disagree": 0}, "on_each_pair's_order": {"agree": 1, "disagree": 0}}, "r²SCAN-D4 against rev-vdW-DF2": {"on_each_member's_sign": {"agree": 2, "disagree": 0}, "on_each_pair's_order": {"agree": 1, "disagree": 0}, "mean_difference": -23.4, "mean_absolute_difference_as_percent_of_the_mean_size": 13.4, "mean_absolute_difference_in_changes_between_members_as_percent_of_their_mean_size": 19.4}, "r²SCAN+rVV10 against rev-vdW-DF2": {"on_each_member's_sign": {"agree": 2, "disagree": 0}, "on_each_pair's_order": {"agree": 1, "disagree": 0}, "mean_difference": 4.9, "mean_absolute_difference_as_percent_of_the_mean_size": 2.8, "mean_absolute_difference_in_changes_between_members_as_percent_of_their_mean_size": 11.1}, "PBE0-D4 against rev-vdW-DF2": {"on_each_member's_sign": {"agree": 2, "disagree": 0}, "on_each_pair's_order": {"agree": 1, "disagree": 0}, "mean_difference": -29.4, "mean_absolute_difference_as_percent_of_the_mean_size": 16.9, "mean_absolute_difference_in_changes_between_members_as_percent_of_their_mean_size": 75.0}}}]}